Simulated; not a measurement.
{"formula": "V6PtAu", "space_group": "Pm-3", "property": "Mössbauer parameters", "of": {"nucleus": "197Au"}, "method": {"name": "r²SCAN", "program": "dft", "known_error": "Those of linear gold(I) were 11 to 38% too small, and those of square-planar gold(III) up to 1.9 mm/s off, most of all where the measured one is near zero. These runs use the DFT code's usual PAW data, as the ground state did."}, "notes": ["The hyperfine field rests on the calculated magnetic order, leaves out its orbital and dipolar parts, which can be as large, and isn't given as a value. It has hardly been tested at this nucleus, and may be several times off.", "Spin–orbit coupling is left out, which can move the gradients at and beside Pt and Au. In our tests it moved some heavy elements' by next to nothing, and Bi's in Bi₂Se₃ by over half.", "The gradients are those of the magnetic state, whose order, uneven filling of the orbitals or slight distortion can give a site a gradient or an asymmetry that the structure's symmetry forbids.", "The line was fitted to shifts from −1.47 to +2.45 mm/s, so one outside that range may be further off.", "The remaining notes are on the crystal's structure and ground state.", "r²SCAN can give a metal moments that are too large, or that the real one lacks, and can choose the wrong order."], "values": {"sites": {"Au": {"isomer_shift_mm_per_s": null, "quadrupole_splitting_mm_per_s": 0.0, "Vzz_1e21_V_per_m2": 0.021, "asymmetry": 0, "Vzz_axis": "along ⟨111⟩", "contact_hyperfine_field_T": null}}}, "structure": {"cell": {"a": 4.837}, "sites": [["V", "6f", 0.246, 0, 0.5], ["Pt", "1a", 0, 0, 0], ["Au", "1b", 0.5, 0.5, 0.5]], "relaxed_in": "r²SCAN", "starting_structure": "a calculated one from the Open Quantum Materials Database"}, "ground_state": {"method": "r²SCAN", "program": "dft", "energy_above_hull_meV_per_atom": 22, "magnetic_order": "antiferromagnetic"}, "notes_on_the_results": {"notes": ["The parameters are for atoms at rest. Velocities are for the γ ray of 77.3 keV. The splitting has the sign of eQVzz, for the ground level's tabulated quadrupole moment Q of +547 mb (Stone, IAEA, INDC(NDS)-0833, 2021).", "At Au the isomer shift comes out as +6.22 mm/s.", "At Au the calculation gives a contact hyperfine field of zero.", "By Löwdin's projections in the DFT code, Au's d orbitals hold 9.43 electrons, and dxy + dx²−y² − (dxz + dyz)/2 − dz² is +0.01, with z along the axis of Vzz. These counts move charge from anions to cations, so they compare only between sites with like neighbours, and to about 0.03 electron. A positive imbalance makes Vzz more positive, but uneven p orbitals, which aren't counted, often outweigh it.", "The isomer shift is against a source in Pt, from the density at the nucleus by a straight line that is fitted to the measured shifts of 12 sites. It misses those by nearly a fifth of their range, so the shift isn't given as a value.", "The structure's symmetry would allow no gradient at Au, but the magnetic order, or a distortion too slight to be shown, breaks that symmetry."]}, "run_times": {"this_property": ["r²SCAN single point with electric field gradients (8 atoms, 3,456 k-points, spin-polarised): 2.2 min on 16 vCPUs (Intel Xeon).", "r²SCAN single point with electric field gradients on a coarser k-mesh as a check (8 atoms, 2,000 k-points, spin-polarised): 2.4 min on 16 vCPUs (Intel Xeon).", "r²SCAN single point (8 atoms, 864 k-points, spin-polarised): 65 s on 16 vCPUs (AMD EPYC).", "Together these used 91 vCPU-minutes."]}}